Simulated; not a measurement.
{"formula": "GaS", "space_group": "P6_3/mmc", "property": "sound speeds, the Debye temperature, and rough estimates of the thermal conductivity", "method": {"name": "Christoffel's equation for sound, starting from the crystal as relaxed in r²SCAN", "program": "dft", "run_in": "r²SCAN", "by_quantity": ["Debye temperature, longitudinal speed of sound, transverse speed of sound: r²SCAN, from the elastic constants"], "in_general": "The elastic constants, from strained cells in the ground state's own method, give the speeds and the Debye temperature. Cahill's model gives the conductivity of a glass, and Slack's formula a rough one for the crystal, with no scattering calculated and the anharmonicity guessed from Poisson's ratio. In our test on 51 measured crystals, with r²SCAN's elastic constants, Slack's was typically off by a factor of 2.6, either way. The ground state's own program gives the stresses. Our own scripts fit the elastic constants to them, and apply the published formulas.", "caveats": ["r²SCAN has no long-range dispersion forces, so any speed that rests on contacts between neutral layers, chains or molecules is unsure."]}, "notes": ["r²SCAN has no long-range dispersion forces, so any speed that rests on contacts between neutral layers, chains or molecules is unsure."], "values": {"longitudinal_sound_speed_of_a_polycrystal_in_km/s": 3.6, "shear_sound_speed_of_a_polycrystal_in_km/s": 2.15, "Debye_mean_of_the_sound_speeds_in_km/s": 1.87, "highest_sound_speed_in_any_direction_in_km/s": 5.6, "lowest_sound_speed_in_any_direction_in_km/s": 1.18, "acoustic_impedance_of_a_polycrystal_in_MRayl": 13.5, "Debye_temperature_from_the_elastic_constants_in_K": 197, "least_lattice_thermal_conductivity_at_300_K_by_Cahill's_model_in_W/(m_K)": 0.53, "lattice_thermal_conductivity_at_300_K_by_Slack's_formula_in_W/(m_K)": 1.6}, "structure": {"cell": {"a": 3.594, "c": 16.127}, "sites": [["Ga", "4f", "1/3", "2/3", 0.1742], ["S", "4f", "1/3", "2/3", 0.6081]], "relaxed_in": "r²SCAN", "starting_structure": "a measured one from the Crystallography Open Database"}, "notes_on_the_results": {"notes": ["Sound, from the elastic constants by the DFT code's r²SCAN: in a polycrystal 3.60 km/s lengthwise and 2.15 in shear, from a bulk modulus of 25.6 GPa, a shear modulus of 17.2 GPa and a density of 3.75 g/cm³. Its acoustic impedance is 13.5 MRayl.", "The three waves' speeds in km/s are 5.60, 3.42 and 1.18 along a; 2.08, 1.18 and 1.18 along c. Over all directions they range from 1.18 to 5.60.", "Debye temperature: 197 K, from a mean speed of 1.87 km/s, which is over the single crystal's directions and weights the slowest waves most.", "Cahill's model gives 0.53 W/(m K) at 300 K for the conductivity that its lattice would have as a glass, which is roughly the least that it could have.", "Slack's formula gives 1.6 W/(m K) at 300 K, for 8 atoms in the primitive cell and a Grüneisen parameter of 1.39, which is only guessed from Poisson's ratio, 0.22. No scattering of phonons was calculated."]}, "run_times": {"this_calculation": ["r²SCAN relaxation in a fixed cell for the elastic constants, 3 runs (8 atoms, 128 k-points): from 6 s (1 step) to 18 s (3 steps) on 4 vCPUs (Intel Xeon), summing to 36 s.", "r²SCAN relaxation in a fixed cell for the elastic constants, 2 runs (8 atoms, 128 k-points, 4 steps): 11 to 12 s each on 16 vCPUs (Intel Xeon).", "Together these used 8.5 vCPU-minutes."]}}